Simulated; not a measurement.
{"property": "core-level binding energies and their shifts (XPS)", "surface": "bare Ir(111)", "species": "What this step leaves on the surface.", "step": "Further dissociation, on bare Ir(111): first WCl₅ dissociates at its bond to Cl; and in this step the fragment gives Cl to the face", "equation": "WCl₄* → WCl₃* + Cl*", "notation": "A star marks what is bound to the surface.", "molecules": ["WCl₅, tungsten pentachloride"], "series": ["Core levels after a step on several surfaces: first WCl₅ dissociates at its bond to Cl; and in this step the fragment gives Cl to the face, changing the surface", "Core levels after a step on bare Ir(111): first MCl₅ dissociates at its bond to Cl; and in this step the fragment gives Cl to the face, changing the central atom M", "Core levels after a step on bare Ir(111): WCl₅ loses one Cl after another, the first as it arrives from the gas, changing the number of ligands already lost"], "slab": "The slab was cut from the bulk crystal, with 4 atomic layers. The lowest 2 are held at the bulk's places. Here its cell has 64 Ir, W and 5 Cl in all, on 1.02 nm², which makes 0.98 of the added species per nm².", "definition": "A binding energy is the energy that takes one electron out of that atom's core shell, with the other electrons relaxed and the nuclei held, as in the main line of an X-ray photoelectron spectrum (XPS). It counts from the Fermi level. For a shift from a gas, the clean face's work function is added. A shift is this line less the other, so that a positive one is a higher binding energy. Its initial-state part is the change in the depth of the shell's Kohn–Sham level without a hole, and its final-state part is the rest, which is negative where the hole is better screened. Satellites, multiplets and vibrations are left out.", "method": "Plane-wave PAW DFT in VASP 6.6.1, in r²SCAN, RPBE and PBEsol, all on that one structure, with a cutoff of 450 eV, real-space projectors, Gaussian smearing of 0.15 eV, a shifted 3×3 mesh, and the Coulomb kernel cut off across the vacuum. The PAW files are Ir, W_sv_GW and Cl_GW. Each energy is the difference of two self-consistent total energies, with and without the hole (ΔSCF). The hole is spherical and has no spin, and the rest of the core is frozen. The runs have no spin. The electron goes to the Fermi level. Our own classical correction, for a charge and its mirror image with the calculated dipole, takes out the repulsion of the hole's periodic images. Charges are Bader's, from critic2, and count the hole's own. They're only a rough guide to a shift, since a hole makes its atom's basin swell, and the border between two atoms of one element moves easily. So a species' gain of Bader electrons overstates what the hole draws from the slab, most of all where its atom is bonded to the surface. A bond here is a distance within about 0.4 Å of the sum of two covalent radii.", "scale": "The calculation gives only differences, so each functional is made to match one measured line of each element, which no shift depends on: W 4f7/2 at 31.4 eV from the Fermi level in tungsten (as given by the X-Ray Data Booklet); Cl 2p3/2 at 207.39 eV in HCl gas (as given by Beach, 1985); Ir 4f7/2 at 60.8 eV from the Fermi level in iridium (as given by the X-Ray Data Booklet).", "known_errors": "Our lab check was on faces of metals, clean and with atoms or small molecules. r²SCAN missed 19 measured shifts of the substrate's own top atoms by 0.07 eV on average, or 20% of their mean size (RPBE by 0.06 eV and PBEsol by 0.06 eV), and by 0.1 at most, and had the right sign in 15 of the 15 of 0.2 eV or more. It missed 34 binding energies by 0.20 eV on average, or 0.05% (RPBE by 0.26 eV and PBEsol by 0.27 eV), and by 0.7 at most. In a change of those from one species or surface to another it missed by 0.29 eV, or 23% of the changes' mean size. That met our own marks. It had no case like this one, with such a species on this sort of substrate, so these values' errors may be larger. A transition metal's own line in a compound is less sure: r²SCAN missed 6 measured shifts of Ti, Cr, Fe and Co between gases by 0.45 eV on average, or 18% (HSE06 by 0.30 eV). The scale of W is set in a metallic crystal, and carries over to other materials less well. On such scales r²SCAN's binding energies of gases were off from measurements by -0.1 to +0.1 eV for Sn, -1.2 to -0.3 eV for Ti, -1.1 to -0.3 eV for Cr, +0.3 to +0.4 eV for Fe and +0.2 to +0.9 eV for Co (at most 0.3%), and no other element was tested. A distance between such a line and another element's has that error too, and shifts between like compounds should be surer. On the molecules by which we chose the PAW files, r²SCAN's shifts differed on average from those of all-electron PySCF, whose whole core relaxes, by 0.07 eV for W (1%; 4 molecules; 0.03 eV in the final-state part alone) and 0.09 eV for Cl (3%; 7 molecules; 0.03 eV in the final-state part alone). No all-electron calculation has tested the frozen core of Ir. In tests on Al, Cu or Ru, a line moved by 0.02 eV on average and 0.07 at most with the holes twice as far apart, at the same coverage (6 holes, in PBEsol); by 0.01 eV on average and 0.02 at most with a finer k-mesh (6 holes, in PBEsol); by 0.04 eV on average and 0.14 at most with a cutoff of 600 eV and exact projectors (6 holes, in r²SCAN). At the top of a tall species the holes' distance moved one by 0.11 eV. No thicker slab of a metal was tested. No shift of a surface species from a free molecule was checked against measurements, and such a one also has the error of the face's vacuum level. The lines are for this coverage, and include the field of the species in the other cells. In three PBEsol tests outside metals, a quarter of the coverage moved a line by 0.14 to 0.37 eV, or 14 to 27% of the species' change to the vacuum level. A line also depends on its structure: bonds 0.02 Å shorter moved one molecule's Hf 4f by 0.22 eV.", "substrate": {"about": "Its own lines are of a hole in a supercell of 64 atoms of the bulk crystal, at the slab's calculated lattice. The scales' crystals have lattices of their own, so even a pure metal's line can differ a little from the one that sets its scale.", "binding_energy_eV": {"Ir 4f7/2": {"r²SCAN": 60.81, "RPBE": 60.81, "PBEsol": 60.81}}, "clean_face's_work_function_eV": {"r²SCAN": 5.56, "RPBE": 5.35, "PBEsol": 5.64}, "work_function_with_the_species_in_r²SCAN_eV": 5.59}, "lines": [{"line": "W 4f7/2", "atom": "W1", "which_is": "W in Cl3W, bonded to 3 Cl, and to 4 Ir of the surface", "atoms_like_it_with_itself": 1, "bond_lengths_ang": {"Cl": [2.35, 2.37, 2.38], "surface Ir": [2.37, 2.39, 3.08, 3.12]}, "height_over_the_clean_face's_outermost_heavy_atom_ang": 2.1, "binding_energy_eV": {"r²SCAN": 32.37, "RPBE": 32.27, "PBEsol": 32.26}, "shifts": [{"from": "free WF6's W bonded to 6 F", "eV": {"r²SCAN": -7.94, "RPBE": -7.56, "PBEsol": -7.27}, "initial-state_part_in_r²SCAN_eV": -3.56, "final-state_part_in_r²SCAN_eV": -4.38}], "in_r²SCAN": {"bader_charge_without_and_with_the_hole_e": [1.63, 1.17], "species'_gain_of_bader_electrons_with_the_hole": 1.3, "correction_for_the_hole's_images_already_included_eV": 0.0}}, {"line": "Cl 2p3/2", "atom": "Cl2", "which_is": "Cl, bonded to 3 Ir of the surface", "atoms_like_it_with_itself": 2, "bond_lengths_ang": {"surface Ir": [2.44, 2.52, 2.57]}, "height_over_the_clean_face's_outermost_heavy_atom_ang": 1.9, "binding_energy_eV": {"r²SCAN": 198.59, "RPBE": 198.68, "PBEsol": 198.74}, "shifts": [{"from": "free HCl's Cl bonded to H", "eV": {"r²SCAN": -3.24, "RPBE": -3.36, "PBEsol": -3.0}, "initial-state_part_in_r²SCAN_eV": 1.55, "final-state_part_in_r²SCAN_eV": -4.79}], "in_r²SCAN": {"bader_charge_without_and_with_the_hole_e": [-0.36, 0.02], "species'_gain_of_bader_electrons_with_the_hole": 0.7, "correction_for_the_hole's_images_already_included_eV": 0.0}}, {"line": "Cl 2p3/2", "atom": "Cl3", "which_is": "Cl in Cl3W, bonded to W, and to Ir of the surface", "atoms_like_it_with_itself": 2, "bond_lengths_ang": {"W": [2.38], "surface Ir": [2.4]}, "height_over_the_clean_face's_outermost_heavy_atom_ang": 2.5, "binding_energy_eV": {"r²SCAN": 198.74, "RPBE": 198.81, "PBEsol": 198.85}, "shifts": [{"from": "free HCl's Cl bonded to H", "eV": {"r²SCAN": -3.09, "RPBE": -3.23, "PBEsol": -2.89}, "initial-state_part_in_r²SCAN_eV": 1.31, "final-state_part_in_r²SCAN_eV": -4.4}], "in_r²SCAN": {"bader_charge_without_and_with_the_hole_e": [-0.43, 0.01], "species'_gain_of_bader_electrons_with_the_hole": 0.77, "correction_for_the_hole's_images_already_included_eV": -0.01}}, {"line": "Cl 2p3/2", "atom": "Cl4", "which_is": "Cl in Cl3W, bonded to W", "atoms_like_it_with_itself": 1, "bond_lengths_ang": {"W": [2.35]}, "height_over_the_clean_face's_outermost_heavy_atom_ang": 4.4, "doubt": "The hole draws much of an electron from the slab, although it lies over 4 Å above the surface. That state may be weak in a spectrum, whose main line would then lie higher.", "binding_energy_eV": {"r²SCAN": 197.72, "RPBE": 197.83, "PBEsol": 197.86}, "shifts": [{"from": "free HCl's Cl bonded to H", "eV": {"r²SCAN": -4.11, "RPBE": -4.21, "PBEsol": -3.89}, "initial-state_part_in_r²SCAN_eV": -0.39, "final-state_part_in_r²SCAN_eV": -3.72}], "in_r²SCAN": {"bader_charge_without_and_with_the_hole_e": [-0.55, 0.03], "species'_gain_of_bader_electrons_with_the_hole": 0.9, "correction_for_the_hole's_images_already_included_eV": -0.13}}, {"line": "Ir 4f7/2", "atom": "Ir5", "which_is": "surface Ir bonded to 9 Ir, and to Cl and W of the species", "atoms_like_it_with_itself": 2, "bond_lengths_ang": {"Ir": "2.71 to 2.81", "species Cl": [2.4], "species W": [3.12]}, "height_over_the_clean_face's_outermost_heavy_atom_ang": 0.1, "binding_energy_eV": {"r²SCAN": 60.52, "RPBE": 60.52, "PBEsol": 60.53}, "shifts": [{"from": "the substrate's own line", "eV": {"r²SCAN": -0.29, "RPBE": -0.29, "PBEsol": -0.28}, "initial-state_part_in_r²SCAN_eV": -0.33, "final-state_part_in_r²SCAN_eV": 0.04}], "in_r²SCAN": {"bader_charge_without_and_with_the_hole_e": [0.05, -0.11], "range_of_the_like_atoms'_initial-state_shifts_from_this_one_eV": [0.0, 0.11], "correction_for_the_hole's_images_already_included_eV": 0.0}}, {"line": "Ir 4f7/2", "atom": "Ir6", "which_is": "surface Ir bonded to 9 Ir, and to Cl of the species", "atoms_like_it_with_itself": 6, "bond_lengths_ang": {"Ir": "2.62 to 2.80", "species Cl": [2.53]}, "height_over_the_clean_face's_outermost_heavy_atom_ang": 0.0, "binding_energy_eV": {"r²SCAN": 60.46, "RPBE": 60.47, "PBEsol": 60.48}, "shifts": [{"from": "the substrate's own line", "eV": {"r²SCAN": -0.35, "RPBE": -0.34, "PBEsol": -0.32}, "initial-state_part_in_r²SCAN_eV": -0.35, "final-state_part_in_r²SCAN_eV": 0.0}], "in_r²SCAN": {"bader_charge_without_and_with_the_hole_e": [0.06, -0.1], "correction_for_the_hole's_images_already_included_eV": 0.0}}, {"line": "Ir 4f7/2", "atom": "Ir7", "which_is": "surface Ir bonded to 9 Ir, and to W of the species", "atoms_like_it_with_itself": 2, "bond_lengths_ang": {"Ir": "2.63 to 2.93", "species W": [2.39]}, "height_over_the_clean_face's_outermost_heavy_atom_ang": 0.2, "binding_energy_eV": {"r²SCAN": 60.69, "RPBE": 60.66, "PBEsol": 60.66}, "shifts": [{"from": "the substrate's own line", "eV": {"r²SCAN": -0.12, "RPBE": -0.14, "PBEsol": -0.15}, "initial-state_part_in_r²SCAN_eV": -0.31, "final-state_part_in_r²SCAN_eV": 0.19}], "in_r²SCAN": {"bader_charge_without_and_with_the_hole_e": [-0.27, -0.4], "correction_for_the_hole's_images_already_included_eV": 0.0}}], "agreement_of_the_functionals": {"shifts_whose_sign_they_agree_on": 7, "shifts_whose_sign_they_disagree_on": 0, "their_mean_span": "0.25 eV, or 9% of the shifts' mean size"}, "clean_face's_top_atoms'_binding_energies_in_r²SCAN_eV": ["Ir bonded to 9 Ir, 0.0 Å deep: 60.34", "Ir bonded to 12 Ir, 2.2 Å deep: 60.96"], "structure": {"about": "In Å, with z along the outward normal. The atoms with lines are numbered, and the rest of the species and the slab's nearest atoms follow.", "cell_ang": [[10.844, 0.0, 0.0], [-5.422, 9.391, 0.0], [0.0, 0.0, 21.0]], "atoms": ["W1 0.00 0.00 0.00", "Cl2 -2.80 4.01 -0.12", "Cl3 -0.05 -2.35 0.40", "Cl4 0.16 -0.01 2.35", "Ir5 -0.02 2.39 -2.00", "Ir6 1.32 4.76 -2.05", "Ir7 -1.48 -0.01 -1.87", "Cl 2.77 4.00 -0.12", "Cl -0.03 2.33 0.40", "Ir 1.45 0.00 -1.87", "Ir -0.02 -2.35 -2.00", "Ir -4.10 4.73 -2.06", "Ir 4.06 4.72 -2.06", "Ir -1.36 4.76 -2.05", "Ir 2.72 2.33 -2.06", "Ir -2.75 2.33 -2.06", "Ir -0.02 5.48 -4.19", "Ir -4.10 0.02 -2.06", "Ir -2.77 -2.30 -2.08", "Ir -0.02 7.09 -2.07", "Ir 2.70 5.52 -4.25", "Ir -1.37 3.15 -4.22", "Ir 1.33 3.15 -4.22", "Ir -0.02 0.81 -4.22", "Ir -2.73 0.84 -4.22", "Ir -1.36 -1.52 -4.22"]}, "run_times": ["the ground state of a slab in VASP, in PBEsol and then RPBE and then r²SCAN (70 atoms): 2,167 s on 16 vCPUs (Intel Xeon).", "a core hole of a slab in VASP, in PBEsol and then RPBE and then r²SCAN, 7 runs (70 atoms): 2,218 to 3,514 s each on 16 vCPUs (AMD EPYC, Intel Xeon)."]}